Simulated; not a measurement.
{"what": "Decomposition of WO2Cl2 in the gas", "formula": "WO2Cl2", "about": "The first step by which one uncharged molecule falls into two, in the gas, which competes with atomic layer deposition. Routes of several steps, chains of radicals, reactions between molecules and those on surfaces weren't searched, and any of them can be far faster. The molecule is a precursor, a co-reactant or a possible by-product of a cycle that deposits a conductor, and may never have been made. Formulas show which atoms are joined, and no multiple bonds.", "method": {"program": "The DFT code, in Gaussian basis sets, with all electrons and scalar relativity (X2C), but for the values that are marked as in plane waves.", "search": "The learned potential OrbMol-v2 searched each species' shapes, conformers and spins. It also ranked the breaking of every bond outside a ring, and the usual eliminations, in which an atom or group moves through a ring of up to six to another that then leaves. It sought the saddles of up to six with low products. DFT followed the loss of each ligand from a metal, and what the potential found likeliest of the rest. Retro-ene steps, those that break two bonds of a ring, and most within one alkyl group weren't searched.", "structures": "The lowest few forms of each low spin, and the saddles, were relaxed in PBE0-D3(BJ), which also gave the harmonic vibrations. That used x2c-TZVPPall on C and H, and the energies' basis on other atoms.", "energies": "Single points on those structures, each with a search for lower electronic states, in x2c-TZVPPall (quadruple zeta from K on) with added diffuse functions, and with no counterpoise correction. Open shells are unrestricted, and so is a singlet where that lowers it. Each species has the spin that is lowest in ωB97M-V, which is the main method, and a saddle has the molecule's. ωB97M(2) is a double hybrid, which can fail badly for a partly filled d shell.", "CCSD(T)": "On restricted Hartree–Fock orbitals, in x2c-TZVPPall, plus MP2's change on going to x2c-QZVPPall with added diffuse functions. Hf to Hg instead have cc-pwCVTZ-PP and cc-pwCVQZ-PP, with core potentials. The valence is correlated, with any shells just under it. It isn't extrapolated to a complete basis.", "plane_waves": "Four functionals that are used on metals' surfaces are shown for comparison, and enter no rate. They are PAW single points on the same structures and spins, with 10 Å or more between periodic images, and cutoffs centred on 510 or 570 eV. RPBE has no dispersion, and optB88-vdW is close kin to rev-vdW-DF2, so their agreement shows little.", "thermal_terms": "An ideal gas of rigid rotors with unscaled harmonic vibrations, in one conformer. The entropy of modes under about 100 cm⁻¹ is damped by Grimme's formula. All the methods share these terms, and the spin–orbit shift.", "charges_and_bond_orders": "Intrinsic charges come from the DFT code's own form of intrinsic atomic orbitals, and bond orders are Wiberg–Mayer indices in similar orbitals.", "rates": "A channel with a saddle has transition-state theory's rate, with no tunnelling. One without is a rough ceiling, as no path was calculated: the equilibrium constant, times the rate at which its products would rejoin at every collision of hard spheres 5 Å across. That ceiling and kT/h cap every channel. A barrier to rejoining, a change of spin or the need to line up can make the real rate lower by powers of ten. Each is then slowed to 100 Pa of N2 by Lindemann and Hinshelwood's formula, with strong collisions and harmonic states. They're forward rates alone, and an error of 10 kJ/mol changes one 8-fold at 300 °C. The shared entropies' error can be tenfold too, and isn't in the spread."}, "check_against_measurements": "On 30 measured transition metals' bond enthalpies (nearly all to F, Cl or methyl, and none of them to Zr or Hf), ωB97M-V is off by a mean of 18 kJ/mol (4.8%), and passes the marks that were set beforehand. On 19 measured enthalpies of splitting dimers (halides of Li, Na, K, Al, Ga, In, Sn and Fe, and Al2Me6), ωB97M-V is off by a mean of 5 kJ/mol (3.1%), and passes the marks that were set beforehand. Its cases on iron's chlorides hadn't all given a value. Against 5 measured rates of silanes' and aluminium alkyls' eliminations at high pressure, the rates were off by a mean factor of 18.1 in ωB97M-V, 19.8 in PBE0-D3(BJ) and 86.0 in r²SCAN-D4. As free-energy barriers, in ωB97M-V, 8 differences between them of over 0.2 eV (0.68 on average) were 29% off, and 100% had the right sign. So ωB97M-V missed our pass mark (tenfold, with differences under 50% off and 85% right in sign). No transition metal's rate was checked, nor the slowing at low pressure.", "searched": {"starts_of_the_molecule": 20, "channels_ranked_by_the_learned_potential": 4, "saddles_sought": 0, "saddles_that_it_found": 0}, "doubts": ["Some of these results are doubtful; see the notes after them."], "channels": [{"reaction": "WO2Cl2 → WO2Cl + Cl", "how": "a ligand leaves the metal", "products_less_the_molecule": {"enthalpy_at_298_K_kJ_per_mol": {"ωB97M-V": 438.9, "PBE0-D3(BJ)": 445.9, "r²SCAN-D4": 457.0, "ωB97M(2)": 447.8, "CCSD(T)": 439.0}, "agreement": "They agree on its sign, and span 18 kJ/mol, or 4% of ωB97M-V's.", "the_same_in_plane_waves": {"rev-vdW-DF2": 457.4, "r²SCAN+rVV10": 458.1, "optB88-vdW": 452.3, "RPBE": 426.9}, "spin–orbit_shift_within_those_kJ_per_mol (self-consistent two-component PBE0's)": -4.9, "PBE0-D3(BJ)_entropy_at_298_K_and_1_bar_J_per_mol_K": 149}, "ceiling_on_the_forward_rate_at_300_°C": {"log10_per_s_in_100_Pa_of_N2": {"ωB97M-V": -23.5, "PBE0-D3(BJ)": -24.1, "r²SCAN-D4": -25.0, "ωB97M(2)": -24.3, "CCSD(T)": -23.5}, "in_ωB97M-V": {"at_high_pressure": {"log10_per_s": -22.4, "Arrhenius_energy_kJ_per_mol": 436, "log10_of_the_prefactor_per_s": 17.3}, "log10_of_the_share_of_10_Pa_of_this_reactant_that_this_step_alone_would_split_at_equilibrium": -14.1}}}, {"reaction": "WO2Cl2 → WOCl2 + O", "how": "a ligand leaves the metal", "products_less_the_molecule": {"enthalpy_at_298_K_kJ_per_mol": {"ωB97M-V": 654.8, "PBE0-D3(BJ)": 659.9, "r²SCAN-D4": 701.5, "ωB97M(2)": 692.3, "CCSD(T)": 681.8}, "agreement": "They agree on its sign, and span 47 kJ/mol, or 7% of ωB97M-V's.", "the_same_in_plane_waves": {"rev-vdW-DF2": 742.7, "r²SCAN+rVV10": 703.3, "optB88-vdW": 732.3, "RPBE": 692.2}, "spin–orbit_shift_within_those_kJ_per_mol (self-consistent two-component PBE0's)": -6.3, "PBE0-D3(BJ)_entropy_at_298_K_and_1_bar_J_per_mol_K": 160}, "ceiling_on_the_forward_rate_at_300_°C": {"log10_per_s_in_100_Pa_of_N2": {"ωB97M-V": -41.9, "PBE0-D3(BJ)": -42.3, "r²SCAN-D4": -46.0, "ωB97M(2)": -45.2, "CCSD(T)": -44.2}, "in_ωB97M-V": {"at_high_pressure": {"log10_per_s": -41.4, "Arrhenius_energy_kJ_per_mol": 652, "log10_of_the_prefactor_per_s": 18.0}, "log10_of_the_share_of_10_Pa_of_this_reactant_that_this_step_alone_would_split_at_equilibrium": -23.7}}}], "oligomers": {"W2O4Cl4 → 2 WO2Cl2": {"enthalpy_at_298_K_kJ_per_mol": {"ωB97M-V": 60.2, "PBE0-D3(BJ)": 66.0, "r²SCAN-D4": 69.0, "ωB97M(2)": 48.8, "CCSD(T)": 48.0}, "agreement": "They agree on its sign, and span 21 kJ/mol, or 35% of ωB97M-V's.", "the_same_in_plane_waves": {"rev-vdW-DF2": 53.1, "r²SCAN+rVV10": 74.6, "optB88-vdW": 57.0, "RPBE": -8.0}, "spin–orbit_shift_within_those_kJ_per_mol (self-consistent two-component PBE0's)": -0.8, "PBE0-D3(BJ)_entropy_at_298_K_and_1_bar_J_per_mol_K": 196}, "log10_of_the_share_of_formula_units_that_are_single_in_10_Pa": {"100 °C": {"ωB97M-V": 0.0, "PBE0-D3(BJ)": 0.0, "r²SCAN-D4": 0.0, "ωB97M(2)": 0.0, "CCSD(T)": 0.0}, "200 °C": {"ωB97M-V": 0.0, "PBE0-D3(BJ)": 0.0, "r²SCAN-D4": 0.0, "ωB97M(2)": 0.0, "CCSD(T)": 0.0}, "300 °C": {"ωB97M-V": 0.0, "PBE0-D3(BJ)": 0.0, "r²SCAN-D4": 0.0, "ωB97M(2)": 0.0, "CCSD(T)": 0.0}, "400 °C": {"ωB97M-V": 0.0, "PBE0-D3(BJ)": 0.0, "r²SCAN-D4": 0.0, "ωB97M(2)": 0.0, "CCSD(T)": 0.0}}}, "these_channels_together": {"conditions": "10 Pa of the vapour in 100 Pa of N2. In ωB97M-V at 300 °C the fastest is WO2Cl2 → WO2Cl + Cl, which has only a ceiling. Each channel is weighted by the share of the formula units that are in its reactant.", "fastest_of_them_at_300_°C": "the same in every method", "log10_of_the_ceiling_on_the_forward_rate_per_s": {"100 °C": {"ωB97M-V": -44.2, "PBE0-D3(BJ)": -45.1, "r²SCAN-D4": -46.6, "ωB97M(2)": -45.4, "CCSD(T)": -44.2}, "200 °C": {"ωB97M-V": -31.6, "PBE0-D3(BJ)": -32.3, "r²SCAN-D4": -33.5, "ωB97M(2)": -32.5, "CCSD(T)": -31.6}, "300 °C": {"ωB97M-V": -23.5, "PBE0-D3(BJ)": -24.1, "r²SCAN-D4": -25.0, "ωB97M(2)": -24.3, "CCSD(T)": -23.5}, "400 °C": {"ωB97M-V": -17.9, "PBE0-D3(BJ)": -18.4, "r²SCAN-D4": -19.2, "ωB97M(2)": -18.6, "CCSD(T)": -17.9}}, "spread_across_methods_in_powers_of_ten": {"100 °C": 2.5, "200 °C": 1.9, "300 °C": 1.5, "400 °C": 1.3}, "°C_at_which_the_ceiling_on_the_forward_rate_reaches_0.01_per_s": {"ωB97M-V": "over 800", "PBE0-D3(BJ)": "over 800", "r²SCAN-D4": "over 800", "ωB97M(2)": "over 800", "CCSD(T)": "over 800"}, "°C_at_which_WO2Cl2 → WO2Cl + Cl_alone_would_split_1%_of_10_Pa_of_its_reactant_at_equilibrium": {"ωB97M-V": "over 800", "PBE0-D3(BJ)": "over 800", "r²SCAN-D4": "over 800", "ωB97M(2)": "over 800", "CCSD(T)": "over 800"}}, "species": [{"species": "WO2Cl2", "spin_in_ωB97M-V": "singlet", "in_PBE0-D3(BJ)": {"ligands": [{"ligand": "Cl", "count": 2, "distances_Å": {"W–Cl": [2.246]}, "summed_bond_order": 0.9, "intrinsic_charge_e": -0.31}, {"ligand": "O", "count": 2, "distances_Å": {"W–O": [1.686]}, "summed_bond_order": 1.85, "intrinsic_charge_e": -0.53}], "centre's_charge_e": {"intrinsic": 1.67, "Bader": 2.7}, "dipole_moment_D": 1.99, "highest_filled_level_eV": -9.7, "orbital_gap_eV": 6.4, "zero_point_energy_kJ_per_mol": 24.3, "entropy_at_298_K_J_per_mol_K": 344, "atoms_Å": "W 0.000 0.000 0.000; Cl 1.491 1.586 -0.552; Cl -1.500 0.688 1.523; O 0.819 -1.347 0.599; O -0.813 -0.503 -1.389"}}, {"species": "W2O4Cl4", "spin_in_ωB97M-V": "singlet", "in_PBE0-D3(BJ)": {"ligands": [{"ligand": "Cl", "count": 4, "distances_Å": {"W–Cl": [2.271]}, "summed_bond_order": 0.91, "intrinsic_charge_e": -0.29}, {"ligand": "O, bridging", "count": 2, "distances_Å": {"W–O": [1.912, 1.912]}, "summed_bond_order": 1.59, "intrinsic_charge_e": -0.72}, {"ligand": "O", "count": 2, "distances_Å": {"W–O": [1.671]}, "summed_bond_order": 1.91, "intrinsic_charge_e": -0.46}], "distances_from_the_first_centre_to_the_others_Å": [2.994], "first_centre's_charge_e": {"intrinsic": 1.77, "Bader": 2.87}, "atoms_Å": "W 0.000 0.000 0.000; Cl -0.457 1.188 1.881; Cl -0.635 -1.943 0.989; O -0.646 -0.735 -1.643; O -2.841 0.873 -2.535; W -1.174 0.814 -2.632; Cl -0.716 -0.369 -4.516; Cl -0.554 2.762 -3.621; O -0.523 1.549 -0.991; O 1.667 -0.066 -0.091"}}, {"species": "WO2Cl", "spin_in_ωB97M-V": "doublet", "spins_relaxed_in_DFT": ["doublet"], "in_PBE0-D3(BJ)": {"ligands": [{"ligand": "Cl", "count": 1, "distances_Å": {"W–Cl": [2.26]}, "summed_bond_order": 0.86, "intrinsic_charge_e": -0.37}, {"ligand": "O", "count": 2, "distances_Å": {"W–O": [1.692]}, "summed_bond_order": 1.89, "intrinsic_charge_e": -0.56}], "centre's_charge_e": {"intrinsic": 1.5, "Bader": 2.32}, "atoms_Å": "W 0.000 0.000 0.000; Cl 0.496 1.627 1.487; O -1.263 0.223 -1.104; O 1.242 -0.914 -0.697"}}, {"species": "Cl", "spin_in_ωB97M-V": "doublet"}, {"species": "WOCl2", "spin_in_ωB97M-V": "triplet", "spins_relaxed_in_DFT": ["singlet", "triplet"], "other_low_spins'_electronic_energies_over_it_kJ_per_mol": {"broken-symmetry singlet": {"ωB97M-V": 3.5, "PBE0-D3(BJ)": 13.2, "r²SCAN-D4": 1.9, "ωB97M(2)": 2.5}}, "in_PBE0-D3(BJ)": {"ligands": [{"ligand": "Cl", "count": 2, "distances_Å": {"W–Cl": [2.263]}, "summed_bond_order": 0.88, "intrinsic_charge_e": -0.38}, {"ligand": "O", "count": 1, "distances_Å": {"W–O": [1.67]}, "summed_bond_order": 2.04, "intrinsic_charge_e": -0.49}], "centre's_charge_e": {"intrinsic": 1.24, "Bader": 1.99}, "atoms_Å": "W 0.000 0.000 0.000; Cl 0.480 1.048 1.947; Cl -2.112 -0.182 -0.791; O 1.251 -0.664 -0.885"}}, {"species": "O", "spin_in_ωB97M-V": "triplet", "other_low_spins'_electronic_energies_over_it_kJ_per_mol": {"broken-symmetry singlet": {"ωB97M-V": 85.8, "PBE0-D3(BJ)": 72.3, "r²SCAN-D4": 61.5, "ωB97M(2)": 87.5}}}], "relaxed_again_in_plane_waves": {"method": "From the same search, relaxed in rev-vdW-DF2 with the spin held, and with vibrations by finite differences. Its entropy is harmonic, at 1 bar, with softer modes raised to 50 cm⁻¹.", "species": [{"species": "WO2Cl2", "in_rev-vdW-DF2": {"spin": "singlet", "entropy_at_298_K_J_per_mol_K": 347, "wavenumbers_cm⁻¹_(imaginary_as_negative)": "112 161 212 227 336 412 420 970 1007"}}, {"species": "W2O4Cl4", "in_rev-vdW-DF2": {"spin": "singlet", "entropy_at_298_K_J_per_mol_K": 515, "wavenumbers_cm⁻¹_(imaginary_as_negative)": "29 49 52 90 116 129 154 156 180 219 239 261 274 332 368 370 383 398 525 564 705 706 1006 1013", "unsettled_with_a_force_of_eV_per_Å": 0.115}}]}, "notes_on_the_results": {"doubts": ["ωB97M-V's energy of WO2Cl2 → WOCl2 + O is 27 kJ/mol below CCSD(T)'s 694 (both electronic), so the main value is unsure.", "In ωB97M-V the broken-symmetry singlet of WOCl2 is only 4 kJ/mol higher, which is too little to be sure of its spin."]}, "run_times": ["search over shapes, conformers and spins, with the learned potential OrbMol-v2, 4 runs (4 to 10 atoms): 10 to 65 s each on 4 vCPUs (AMD EPYC, Intel Xeon).", "rev-vdW-DF2 relaxations and vibrations in plane waves, in the DFT code, 2 runs (5 to 10 atoms): 464 to 996 s each on 8 vCPUs (AMD EPYC).", "single points in four functionals in plane waves, in the DFT code, 8 runs (1 to 10 atoms): 57 to 276 s each on 8 vCPUs (AMD EPYC).", "PBE0-D3(BJ) relaxations and vibrations, in the DFT code, 5 runs (1 to 5 atoms): 5 to 1,856 s each on 4 vCPUs (AMD EPYC).", "single points in four functionals, with PBE0's charges and bond orders, in the DFT code, 7 runs (1 to 5 atoms): 4 to 221 s each on 4 vCPUs (AMD EPYC).", "survey of the ways to fall apart, with the learned potential OrbMol-v2 (5 atoms): 22 s on 4 vCPUs (Intel Xeon).", "PBE0 single points without and with spin–orbit coupling, in the DFT code, 5 runs (1 to 5 atoms): 3 to 40 s each on 4 vCPUs (AMD EPYC).", "CCSD(T) in a triple-zeta basis, and MP2 in a quadruple-zeta one, in the DFT code (5 atoms): 24 s on 16 vCPUs (AMD EPYC).", "PBE0-D3(BJ) relaxations and vibrations, in the DFT code (10 atoms): 947 s on 8 vCPUs (AMD EPYC).", "single points in four functionals, with PBE0's charges and bond orders, in the DFT code (10 atoms): 152 s on 8 vCPUs (AMD EPYC).", "PBE0 single points without and with spin–orbit coupling, in the DFT code (10 atoms): 28 s on 8 vCPUs (AMD EPYC).", "CCSD(T) in a triple-zeta basis, and MP2 in a quadruple-zeta one, in the DFT code (10 atoms): 28 s on one H200.", "CCSD(T) in a triple-zeta basis, and MP2 in a quadruple-zeta one, in the DFT code, 2 runs (4 atoms): 100 to 140 s each on 8 vCPUs (AMD EPYC).", "CCSD(T) in a triple-zeta basis, and MP2 in a quadruple-zeta one, in the DFT code, 2 runs (1 atoms): 3 s each on 4 vCPUs (AMD EPYC)."]}